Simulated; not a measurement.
{"formula": "Li4Mo5O17", "space_group": "P-1", "property": "spin–orbit splittings at the band edges", "method": {"name": "r²SCAN with spin–orbit coupling", "program": "dft", "known_error": "In our tests on 11 semiconductors with no atom heavier than tellurium, r²SCAN's split-off energies were typically 5% under the measured ones (in Carrier and Wei, arXiv:cond-mat/0403409), while its gaps are usually too narrow, and its spin splittings have had only one test against measurement (Sakano et al., arXiv:1205.3005)."}, "notes": ["The bands, and so the gap, were made self-consistent with spin–orbit coupling, with no atom moved.", "The crystal has an inversion, which with time reversal keeps every level twofold, so no band's spins are split.", "Coordinates of k are in the reciprocal axes of the conventional cell.", "The remaining notes are on the crystal's structure and ground state.", "In a wide-gap oxide of Ti, V, Nb, Ta, Mo or W, the gap in r²SCAN is typically 0 to 15% below the measured edge of absorption, by our tests."], "values": {"r²SCAN_gap_without_the_coupling_eV": 3.47, "r²SCAN_gap_with_the_coupling_eV": 3.46, "valence_top_at": "zone-boundary point k = (0.5, 0.5, 0.5)", "conduction_bottom_at": "zone-boundary point k = (0.5, 0.5, 0.5)", "valence_spin_splitting_meV": 0, "valence_spin_splitting_coefficient_α_eV_Å": 0, "conduction_spin_splitting_meV": 0, "conduction_spin_splitting_coefficient_α_eV_Å": 0}, "structure": {"cell": {"a": 6.814, "b": 9.474, "c": 10.816, "alpha": 73.41, "beta": 88.6, "gamma": 68.86}, "sites": [["Li", "2i", 0.0252, 0.2274, 0.0475], ["Li", "2i", 0.1932, 0.5969, 0.3121], ["Li", "2i", 0.1996, 0.717, 0.5663], ["Li", "2i", 0.2526, 0.0548, 0.3575], ["Mo", "2i", 0.1491, 0.0591, 0.6638], ["Mo", "2i", 0.2569, 0.4593, 0.8519], ["Mo", "2i", 0.3593, 0.8804, 0.0255], ["Mo", "2i", 0.3878, 0.3053, 0.6093], ["Mo", "2i", 0.4764, 0.2917, 0.2035], ["O", "2i", 0.0425, 0.4139, 0.9029], ["O", "2i", 0.055, -0.0021, 0.2727], ["O", "2i", 0.0871, 0.1185, 0.4959], ["O", "2i", 0.099, 0.2455, 0.6928], ["O", "2i", 0.1368, 0.8402, 0.0619], ["O", "2i", 0.2086, 0.6496, 0.8656], ["O", "2i", 0.2322, 0.4991, 0.6735], ["O", "2i", 0.247, 0.4004, 0.4606], ["O", "2i", 0.2516, 0.2519, 0.2371], ["O", "2i", 0.3082, 0.0715, 0.0352], ["O", "2i", 0.3408, 0.918, 0.8429], ["O", "2i", 0.3418, 0.8282, 0.6508], ["O", "2i", 0.3679, 0.6745, 0.4149], ["O", "2i", 0.4173, 0.4865, 0.2079], ["O", "2i", 0.4462, 0.3367, 0.0119], ["O", "2i", 0.4557, 0.097, 0.6265], ["O", "2i", 0.458, 0.246, 0.8229]], "relaxed_in": "r²SCAN", "starting_structure": "a calculated one from the Materials Project"}, "ground_state": {"method": "r²SCAN", "program": "dft", "energy_above_hull_meV_per_atom": 2, "magnetic_order": "none"}, "notes_on_the_results": {"notes": ["Without the coupling, neither edge is a threefold level that lies clear of the other bands, so no split-off energy is given."]}, "run_times": {"this_property": ["r²SCAN+SOC single point with band energies (52 atoms, 16 k-points, with a search for the band edges over many further k-points): 51 s on 16 vCPUs (AMD EPYC)."]}}